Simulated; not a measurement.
{"subject": "Diffusion of one Si adatom on Si(100)-(2×1), with one OH and one H on each dimer, and every OH on the same side of the row", "series": ["Adatoms on Si(100)-(2×1), with one OH and one H on each dimer, and every OH on the same side of the row, in which the adatom changes"], "substrate": "The cell has H₂₄O₄Si₅₆ and one adatom, in 10.87 × 10.87 Å at 90°, and is 26.5 Å high. The slab was cut from the bulk crystal, with 7 atomic layers and an H-capped back. The lowest 2 layers and their H are held. The best arrangements from annealing with the learned potential PET-MAD-S were at most 0.01 eV lower in DFT. Its lattice constants are r²SCAN+rVV10's. The clean slab was relaxed in each semilocal method, also from one random shake, which found nothing lower by over 0.02 eV.", "method": {"r²SCAN+rVV10": "Plane-wave PAW in the DFT code, with a cutoff of 570 eV (the middle of a smooth one), 2 × 2 k-points shifted off Γ, Gaussian smearing of 0.01 eV extrapolated to zero, and a dipole correction. Spin is collinear, with a free moment. Each site and saddle is converged to 0.03 eV/Å on DFT's own forces, and each saddle's DFT curvature along its path is negative or nearly zero, unless a doubt says otherwise. Forces had an SCF tolerance of 1e-6 eV an atom, which is looser than the default. Each energy had the default, and the program's search for lower electronic states.", "rev-vdW-DF2": "Converged in the same way in the same cell, with a cutoff of 510 eV. Its points began at r²SCAN+rVV10's, and it had no search of its own for other sites or paths.", "PBEsol": "Converged in the same way in the same cell, with a cutoff of 510 eV. Its points began at r²SCAN+rVV10's, and it had no search of its own for other sites or paths.", "HSE06+D3(BJ)": "Single points on r²SCAN+rVV10's structures, at 510 eV, with the search for lower electronic states. D3 has its published weights, under which its coefficients can jump along a path, so the barriers are HSE06's without it. Only each route's highest saddle was repeated.", "search": "The learned potential PET-MAD-S v1.6.0, corrected to this case's 436 r²SCAN+rVV10 points, proposed the structures. From 25 unlike places it found 81 sites and traced 211 paths between sites. Exchange with the surface's atoms isn't covered. Every energy here is DFT's, but which sites a saddle joins, and the stability of each point in other directions, rest on that corrected potential. Two uncorrected potentials also relaxed starts on and between the surface's caps. DFT tried 4 proposals of theirs, which gave no site under the lowest until then. Routes that stop at a minimum beneath the surface weren't sought.", "left_out": "The energies have no zero-point or thermal part, and no spin–orbit coupling. The cell is neutral, and the surface has no defects but those named."}, "known_errors": ["Against 87 measured barriers on flat faces, mostly of metals, r²SCAN+rVV10's median error is 26% (0.08 eV), more often too high than too low, which misses our mark of 20%. Between cases that share an adatom or a substrate and differ by over 0.1 eV, it has the right order in 169 of 186 pairs, with a mean error of 47% of the mean difference. The measurements have errors too, and those of different laboratories sometimes differ severalfold. Only 9 of them aren't on metals (Ge(001), Si(001), TiO2(110), graphene), and there the median error is 31% (0.09 eV), or 26% in PBEsol.", "Against 26 measured adsorption energies of metal atoms, nearly all on metals, r²SCAN+rVV10's median error is 26% (0.53 eV; always guessing the measured median gives 15%), and it binds too strongly in 21. That misses our mark of 10%.", "A harder search from other starts, begun on another potential, was made for 19 random cases of this sort (4 slower ones, on the less symmetric faces above all, had not ended, and may do worse). It changed 1 of 18 barriers by over 0.03 eV (+0.12 eV), and 3 more had a value in only one of the searches. Rearranged structures are only met by chance, and it met one over 0.1 eV below the usual search's lowest in 4 of those cases. In one its lowest site was 0.1 eV (3%) lower.", "Thicker or wider slabs of this sort weren't tried with an adatom."], "meanings": "An adsorption energy is from the clean slab and the free atom, and is negative where the atom binds. A barrier for hopping is the highest saddle on the lowest route that was found from the adatom's lowest site to a copy of it, less that site's energy. A structure counts as rearranged, and not as a site, if an atom of the slab has left its place, or if the adatom lies over 2 Å below where it would touch the slab from above (by covalent radii). The capping O isn't counted in that height, so a site may lie between the caps or under them. At a site no such O has come off the slab. Hydrogen isn't counted in that height, and at a site the hydrogens may have turned, and one may have left its atom, by up to 4.2 Å.", "doubts": ["Some of these results are doubtful; see the notes after them."], "energies_eV": {"adsorption energy": {"r²SCAN+rVV10": -4.115, "rev-vdW-DF2": -3.954, "PBEsol": -4.247, "HSE06+D3(BJ)": -4.091}, "adsorption energy in the rearranged structure": {"r²SCAN+rVV10": -6.175}}, "not_found": ["r²SCAN+rVV10 has no barrier for hopping in the easiest direction, as its search ended with no route whose site and highest saddle it had both matched to converged ones."], "agreement_between_methods": ["The adsorption energy spans 0.293 eV among these 4 methods, or 7% of their mean size.", "They agree on the sign of each energy that more than one of them gives."], "sites_and_saddles_in_r²SCAN+rVV10": {"lowest site": {"nearest_neighbours_A": "1 H at 1.49, 1 O at 1.68, 1 Si at 2.32, 1 Si at 2.33", "height_over_the_clean_slab's_outermost_atom_A": -1.27, "most_displaced_atom_of_the_slab_but_any_H_that_keeps_its_bond": "H, by 3.83 Å, with its neighbours 1 Si at 1.49 Å", "adatom's_Hirshfeld_moment_muB": 0.0, "highest_filled_and_lowest_empty_level_at_the_sampled_k_points_from_the_vacuum_eV": {"r²SCAN+rVV10": [-5.02, -3.44], "HSE06+D3(BJ)": [-5.3, -3.29]}, "atoms_around_the_adatom_A": "Si 0.00 0.00 0.00; H -1.18 0.81 0.43; O 1.40 0.74 0.56; Si -0.44 -2.28 -0.08; Si 0.61 0.23 -2.24; Si 2.36 0.94 -0.83; O -1.12 -3.07 1.25; Si -0.88 1.61 -3.36; Si -2.08 -2.64 -1.84; H -0.48 -3.43 1.88; Si 1.46 -3.59 -0.70; H -3.68 1.68 0.65; Si 1.82 -1.30 -3.48"}, "rearranged structure": {"energy_over_the_lowest_site_eV": -2.06, "nearest_neighbours_A": "1 H at 1.47, 1 H at 1.48, 1 O at 1.64, 1 O at 1.65", "height_over_the_clean_slab's_outermost_atom_A": -0.04, "most_displaced_atom_of_the_slab_but_any_H_that_keeps_its_bond": "H, by 3.35 Å, with its neighbours 1 Si at 1.48 Å", "adatom's_Bader_charge_e": 3.09, "adatom's_Hirshfeld_moment_muB": 0.0, "highest_filled_and_lowest_empty_level_at_the_sampled_k_points_from_the_vacuum_eV": {"r²SCAN+rVV10": [-5.12, -3.57]}, "atoms_around_the_adatom_A": "Si 0.00 0.00 0.00; H -0.03 0.02 1.47; H -0.96 0.96 -0.59; O 1.51 0.43 -0.48; O -0.44 -1.51 -0.49; Si -0.33 -2.20 -2.00; Si 2.21 0.35 -1.99; Si 0.53 -0.51 -3.39; H -3.79 1.09 -0.57; H -1.08 3.81 -0.57"}}, "clean_surface": {"band_edges_on_a_Γ_centred_2x2_mesh_from_the_vacuum_eV": {"r²SCAN+rVV10": [-4.86, -3.55], "HSE06+D3(BJ)": [-5.15, -3.41]}, "the_same_at_the_k_points_of_the_adatom's_runs,_which_can_miss_the_edges": {"r²SCAN+rVV10": [-4.92, -3.38], "HSE06+D3(BJ)": [-5.21, -3.23]}}, "free_atom": {"moment_muB": {"r²SCAN+rVV10": 2.0, "rev-vdW-DF2": 2.0, "PBEsol": 2.0, "HSE06+D3(BJ)": 2.0}}, "notes_on_the_results": {"doubts": ["The search in r²SCAN+rVV10 stopped at its limit of paths or time, with rival routes untraced, so a barrier may be too high.", "The search met a structure in which the atom has gone beneath the surface, or displaced or reacted with its atoms, and which is 2.06 eV lower in r²SCAN+rVV10. So any barriers are those of a metastable adatom, and the barrier to that structure, which wasn't calculated, may be lower.", "At the lowest site one O–H bond has gone from 0.96 to 2.58 Å, with that H 1.49 Å from the adatom. So the adsorption energy includes a partial or whole reaction with the surface, and a hop may break and remake such bonds."]}, "run_times": ["r²SCAN+rVV10 relaxation of a clean slab (84 atoms): 84 s on 16 vCPUs (AMD EPYC).", "search for sites and paths on the learned potential PET-MAD-S v1.6.0 (85 atoms): 5,794 s on 8 vCPUs (AMD EPYC).", "r²SCAN+rVV10 single points that steer the search in the DFT code, 57 runs (85 atoms): 55 to 355 s each on 16 vCPUs (AMD EPYC, AMD EPYC 9755, Intel Xeon, Intel Xeon 6975P-C).", "search for sites and paths on the learned potential PET-MAD-S v1.6.0, corrected to the DFT points so far, 18 runs (85 atoms): 2,861 to 16,271 s each on 16 vCPUs (AMD EPYC, Intel Xeon).", "r²SCAN+rVV10 points that settle a minimum, and its search for lower states, in the DFT code, 8 runs (85 atoms): 193 to 644 s each on 16 vCPUs (AMD EPYC, Intel Xeon).", "r²SCAN+rVV10 points that settle a saddle, and its search for lower states, in the DFT code, 20 runs (85 atoms): 135 to 651 s each on 16 vCPUs (AMD EPYC, Intel Xeon).", "search for sites between the caps, on the learned potential PET-MAD-S v1.6.0 (85 atoms): 158 s on 16 vCPUs (Intel Xeon).", "search for sites between the caps, on the learned potential PET-OMat-S v1.0.0 (85 atoms): 169 s on 16 vCPUs (AMD EPYC).", "r²SCAN+rVV10 single points that steer the search in the DFT code, 26 runs (85 atoms): 13 to 25 s each on one H100.", "r²SCAN+rVV10 points that settle a saddle, and its search for lower states, in the DFT code, 20 runs (85 atoms): 31 to 174 s each on one H100.", "r²SCAN+rVV10 points that settle a minimum, and its search for lower states, in the DFT code, 8 runs (85 atoms): 34 to 103 s each on one H100.", "r²SCAN+rVV10 single point of a clean slab, with the search for lower states, in the DFT code (84 atoms): 50 s on 16 vCPUs (AMD EPYC).", "r²SCAN+rVV10 states of a free atom in the DFT code (1 atoms): 167 s on 8 vCPUs (AMD EPYC).", "r²SCAN+rVV10 single point of a clean slab, for its band edges, in the DFT code (84 atoms): 11 s on one H200.", "rev-vdW-DF2 relaxation of a clean slab, 2 runs (84 atoms): 27 to 84 s each on 16 vCPUs (AMD EPYC).", "rev-vdW-DF2 points that settle a minimum, and its search for lower states, in the DFT code, 2 runs (85 atoms): 73 to 109 s each on one H100.", "PBEsol relaxation of a clean slab, 2 runs (84 atoms): 25 to 59 s each on 16 vCPUs (AMD EPYC, Intel Xeon).", "PBEsol points that settle a minimum, and its search for lower states, in the DFT code, 2 runs (85 atoms): 39 to 53 s each on one H100.", "rev-vdW-DF2 single point of a clean slab, with the search for lower states, in the DFT code (84 atoms): 55 s on 16 vCPUs (AMD EPYC).", "rev-vdW-DF2 states of a free atom in the DFT code (1 atoms): 146 s on 8 vCPUs (AMD EPYC).", "PBEsol single point of a clean slab, with the search for lower states, in the DFT code (84 atoms): 62 s on 16 vCPUs (AMD EPYC).", "PBEsol states of a free atom in the DFT code (1 atoms): 57 s on 8 vCPUs (AMD EPYC).", "HSE06+D3(BJ) single point of a clean slab, with the search for lower states, in the DFT code (84 atoms): 31 s on one H100.", "HSE06+D3(BJ) states of a free atom in the DFT code (1 atoms): 137 s on 8 vCPUs (AMD EPYC).", "HSE06+D3(BJ) single point of a clean slab, for its band edges, in the DFT code (84 atoms): 13 s on one H100.", "HSE06+D3(BJ) single points, with the search for lower states, in the DFT code (85 atoms): 23 s on one H100."]}